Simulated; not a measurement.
{"formula": "Nb3Fe3N", "space_group": "Fd-3m", "property": "surface energy and work function", "of": {"face": "(1 1 0)", "terminations": ["half a plane of Fe, with 2 Nb at 0.25 Å beneath it as cut", "half a plane of Fe, with Nb2Fe3N at 1.29 Å beneath it as cut"]}, "method": {"name": "r²SCAN on a slab", "program": "dft", "known_error": "In our r²SCAN tests on four faces of Fe and Ni, work functions were 0.25 to 1.0 eV too low, and Fe's mean surface energy matched measurement; other magnets' are untested."}, "notes": ["The slab was started in the crystal's magnetic order, and no other was tried at the face.", "The surface stress is rough: in our test on one face of a metal, it went from 0.8 to 1.9 N/m with the mesh and the thickness.", "The moments are sizes, for each element's outermost atoms, however deep those lie. Each is within a sphere whose radius is about 0.4 of its atom's shortest bond, so a change in that bond at the face changes the value by that alone.", "The cut leaves half of one plane on each side, and a face that ends in a whole plane can have very different values.", "The cut breaks 23.8 Nb–Fe (2.76 to 2.93 Å), 21.6 Nb–Nb (3.02 to 3.08 Å), 10.8 Fe–Fe (2.45 to 2.58 Å) and 6.5 Nb–N (2.16 Å) bonds per nm², for the two new faces together.", "The slab's two sides differ, so its energy and stress are their means, and any pair of numbers is in the order of the terminations.", "The slab is bare and stoichiometric. A learned potential (PET-OMat) chose its cut and starting positions, from which r²SCAN relaxed it, with its middle held. A reconstruction may have been missed, and no other thickness was tried.", "The remaining notes are on the crystal's structure and ground state.", "r²SCAN can give a metal moments that are too large, or that the real one lacks, and can choose the wrong order."], "structure": {"origin_choice": 2, "cell": {"a": 11.442}, "sites": [["Nb", "48f", 0.4348, 0.125, 0.125], ["Fe", "16c", 0, 0, 0], ["Fe", "32e", 0.2048, 0.2048, 0.2048], ["N", "16d", 0.5, 0.5, 0.5]], "relaxed_in": "r²SCAN", "starting_structure": "a calculated one from the Materials Project", "slab": {"atoms": 84, "thickness_A": 12.1, "surface_cell": {"a": 8.09, "b": 11.44, "gamma": 90.0}}}, "values": {"mean_surface_energy_J_per_m2": 2.65, "work_function_eV": [3.83, 3.83], "mean_tensile_surface_stress_averaged_over_directions_N_per_m": 1.9, "outer_atoms_move_out_from_slab_middle_A": [{"Fe": -0.07}, {"Fe": -0.12}], "moment_within_spheres_of_topmost_atoms_μB": [{"Fe": 2.95}, {"Fe": 3.08}], "their_moment_within_spheres_in_the_crystal_μB": [{"Fe": 2.74}, {"Fe": 2.74}]}, "ground_state": {"method": "r²SCAN", "program": "dft", "energy_above_hull_meV_per_atom": 0, "magnetic_order": "ferromagnetic"}, "notes_on_the_results": {"notes": ["Another cut of this face gives 2.67 J/m², as the mean of its two sides."]}, "run_times": {"this_property": ["The learned potential PET-OMat, first guess at the structure, which DFT may not use (28 atoms): 11 s on 4 vCPUs (Intel Xeon).", "The learned potential PET-OMat, screening and relaxations of candidate slabs, 3 runs (at most 96 atoms): from 68 s (1 face) to 2.1 min (4 faces) on 16 vCPUs (AMD EPYC), summing to 4.6 min.", "r²SCAN relaxation in a fixed cell, 6 runs (spin-polarised, cell with vacuum): from 2.3 min (56 atoms, 25 k-points, 7 steps) to 12 min (84 atoms, 20 k-points, 6 steps) on 16 vCPUs (AMD EPYC), summing to 30 min.", "r²SCAN single point, 3 runs (spin-polarised): from 13 min (28 atoms, 588 k-points) to 33 min (28 atoms, 490 k-points) on 4 vCPUs, summing to 75 min.", "r²SCAN single point, 6 runs (spin-polarised): from 2.3 min (56 atoms, 49 k-points, cell with vacuum) to 8.7 min (84 atoms, 35 k-points, cell with vacuum) on 16 vCPUs (AMD EPYC), summing to 27 min.", "Together these used 21 vCPU-hours.", "These runs were for 6 cuts of its faces together."]}}